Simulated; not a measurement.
{"formula": "TiF4", "space_group": "Pnma", "property": "point defect", "of": {"defect": "Nb on Ti's site", "site": ["Ti", "4c", 0.0732, 0.25, 0.1434]}, "method": {"name": "HSE06 supercell at one k-point, with the atoms held where r²SCAN+rVV10 left them after a search in PBEsol, and corrected for its size", "program": "VASP 6.6.1, with our DFT code for the band gap and the permittivities, and pydefect 0.10.1 for the correction"}, "notes": ["Charges from +1 to −1 were calculated, in a supercell of 180 atoms whose images lie 9.4 Å apart. There, at one mean-value k-point, away from Γ, VASP relaxed 13 defect structures with PBEsol, and then, with r²SCAN+rVV10, the best at each charge that the defect held. A relaxation stops, often at its first step in the second functional, once it is predicted to gain under 4 meV more in the first or 8 meV in the second, and that gain is counted. One that runs out of steps may have up to 50 meV left. The size correction (after Kumagai and Oba) uses a static permittivity of 5 to 22 by axis. Of three sites it is on the one that is lowest at a charge of +1, by 0.01 and 0.07 eV in PBEsol. Its other charges were started only there, and on another site its levels may differ.", "VASP then ran HSE06 on four of the defect's structures and on the perfect cell, with the atoms held. Those are the states that were stable in r²SCAN or might become so, with any other spin that lay lowest in PBEsol but that neither of the two could hold, and the hybrid hasn't tested any other charge. The valence-band top is the perfect cell's highest level, moved by r²SCAN's step from its k-point to the true top, and the gap of 6.5 eV is HSE06's by our DFT code.", "The remaining notes are on the crystal's structure and ground state.", "A real form can lie above another if it is made at high pressure or temperature. DFT can also misrank two forms, as r²SCAN puts rutile above anatase, and hcp Co above bcc.", "The gap of a halide in r²SCAN+rVV10 is typically 25 to 35% too narrow, by our tests."], "caution": "Some of these results are doubtful; see the notes after them.", "structure": {"cell": {"a": 22.131, "b": 3.859, "c": 9.401}, "sites": [["Ti", "4c", 0.0732, 0.25, 0.1434], ["Ti", "4c", 0.0983, 0.25, 0.5522], ["Ti", "4c", 0.2366, 0.25, 0.297], ["F", "4c", 0.0242, 0.25, 0.6169], ["F", "4c", 0.0694, 0.25, 0.3549], ["F", "4c", 0.0895, 0.25, 0.9633], ["F", "4c", 0.1386, 0.25, 0.7114], ["F", "4c", 0.1606, 0.25, 0.1847], ["F", "4c", 0.1769, 0.25, 0.4511], ["F", "4c", 0.2715, 0.25, 0.7992], ["F", "4c", 0.2753, 0.25, 0.1348], ["F", "4c", 0.296, 0.25, 0.4189], ["F", "4c", 0.3997, 0.25, 0.0345], ["F", "4c", 0.4218, 0.25, 0.6605], ["F", "4c", 0.4943, 0.25, 0.365]], "relaxed_in": "r²SCAN+rVV10", "starting_structure": "a calculated one from the Materials Project"}, "values": {"stable_charges": null, "transition_levels": null}, "ground_state": {"method": "r²SCAN+rVV10", "program": "our DFT code", "energy_above_hull_meV_per_atom": 9, "magnetic_order": "none"}, "notes_on_the_results": {"notes": ["Its levels in HSE06 aren't settled, since not every run finished soundly.", "Counting from the valence-band top, the study from r²SCAN+rVV10's energies, in the same gap, has (+1/0) at 5.22 eV; (0/−1) at 5.93 eV. Not all of that study's levels are settled.", "These further numbers aren't settled. By HSE06's own states, at +1 and 0, (+1/0) lies 1.25 eV below the conduction-band bottom.", "The remaining notes are on the crystal's structure and ground state.", "The crystal lies 9 meV per atom above another structure of this formula, one from our own calculations in space group P-42_1m."], "on_the_method": {"known_error": "Twenty donors' levels were 0.13 eV from measured ones on average, but the eight deeper than 0.1 eV were 0.3 off and the worst 1.2."}}, "run_times": {"this_property": ["Our DFT code, r²SCAN single point (60 atoms, 12 k-points): 35 s on 4 vCPUs (AMD EPYC).", "Our DFT code, r²SCAN single point (60 atoms, 48 k-points): 28 s on 16 vCPUs (AMD EPYC).", "Our DFT code, r²SCAN single point with band energies, 3 runs (60 atoms, 12 k-points): from 11 s (bands at 6 k-points) to 40 s (bands at 49 k-points) on 16 vCPUs (AMD EPYC), summing to 65 s.", "Our DFT code, HSE06 single point with band energies (60 atoms, 10 k-points, bands at 1 k-point): 3.5 min on 32 vCPUs (AMD EPYC).", "Our DFT code, r²SCAN single point with band energies (60 atoms, 24 k-points, bands at 4 k-points): 15 s on 16 vCPUs (AMD EPYC).", "Our DFT code, r²SCAN DFPT Γ-point phonons, permittivity and Born charges with their ground state (60 atoms, 12 k-points, further k-points of its own for the field's response): 4.1 min on 16 vCPUs (AMD EPYC).", "pydefect, finite-size charge corrections, 15 runs: 3 to 6 s each on 4 vCPUs, summing to 68 s.", "Its runs, timed or not, include those on the perfect crystal, and the semilocal search for the defect's structures."]}}